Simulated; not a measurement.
{"material": "amorphous Al₀.₆Mg₀.₄O₁.₃ on SiGe", "family": "amorphous insulators on silicon, germanium and other cubic channels", "design": {"channel": "SiGe", "host": "Al", "guest": "Mg", "share": 0.4, "nitrogen": 0}, "what": "one periodic stack of amorphous Al₀.₆Mg₀.₄O₁.₃ and SiGe(001), with two interfaces", "formula": "Al38Mg25Ge44O98Si44", "method": "A stack is periodic, with two abrupt interfaces on SiGe(001), and has no native oxide, interlayer, hydrogen or fixed charge. The insulator has just enough extra anions to take the electrons of the faces' cut bonds. The channel is an unstrained, ordered cell of eight atoms, and not a random alloy. The insulator was melted and quenched between the faces by the learned potential PET-MAD, with every mass set to 25 u, under restraints that keep the channel whole, its back bonds free of anions, the anions apart and the film unpolarised. Then r²SCAN relaxed it for up to about eight steps at one k-point, with the channel's inner planes held, and lined up the two sides by the potentials at their atoms. The insulator's edges are medians over 6 cells of the glass alone, which PET-MAD quenched and r²SCAN relaxed. They are from PBE0 with 1/ε∞ of exact exchange, in one snapshot of PET-MAD's zero-point and 300 K vibrations. The channel's edges are HSE06's at r²SCAN's lattice, with the valence edge raised as spin–orbit coupling raises r²SCAN's. The code is our DFT code, but for the channel's lattice and spin–orbit shift and the glass's ε∞, which are VASP's.", "check_against_measurements": {"summary": "This method failed its check, against internal photoemission from one group on 12 channels and photoemission from seven groups on silicon. Between channels, a change in the insulator's conduction edge over the channel's valence edge was 0.68 eV off (root mean square), where 0.5 was allowed and predicting no change gives 0.70. A change of insulator was 0.69 eV off for electrons, against 0.64, and 0.87 for holes, against 0.92. Without silica, both were about twice as far off as predicting no change. Against internal photoemission, the conduction edges of insulators other than silica lay 0.5 eV too low on silicon, on average, and 0.5 eV too high on germanium. Barriers for holes were 0.7 eV too high on average, and Al₂O₃'s and HfO₂'s on silicon 0.9 to 2.3 eV too high. Nine of the alloy channels weren't compared, SiGe among them. The channel's gap, which the barrier for electrons subtracts, is unchecked, as are the density, the permittivity and the bonds.", "properties": {}}, "caveats": ["The potential feels no long-range field, and it sets where the ions near the interface end up, and so the interface's dipole. Melting eight pairs again in r²SCAN moved their mean barriers by up to 0.7 eV, and the standard errors leave that out.", "A stack has a gap if r²SCAN gives it over 0.3 eV at its one k-point. The others are averaged in, and the mean is unsound if they are the majority.", "By our own rule, a cell is partly crystallised if its cations' strongest Bragg peak is over half a perfect crystal's. Glassy ones have 0.15 to 0.4 of it, and some lie between.", "The hybrid's gaps of these glasses can miss those of real films by about 2 eV either way. Silica's is 9.9 eV against a measured 8.9 (Afanas'ev and Stesmans, 2000)."], "this_stack": {"electron_barrier_ev": 2.265, "hole_barrier_ev": 3.706, "r2scan_gap_at_one_k_point_ev": 0.991}, "mean_of_all_stacks": {"electron_barrier_ev": 2.269, "hole_barrier_ev": 3.703, "percent_with_a_gap": 90.0}, "partly_crystallised": false, "strongest_bragg_peak_of_the_cations": 0.181, "mean_atom_of_the_channel_faces": {"bonds_to_insulator_anions": 2.062, "bonds_to_insulator_cations": 0.25, "bonds_along_the_face": 0.0, "share_with_under_four_bonds": 0.0}, "largest_force_left_ev_angstrom": 0.097, "quench_ps": 13.8, "structure_from_learned_potential": {"lattice_angstrom": [[11.106, 0.0, 0.0], [0.0, 11.106, 0.0], [0.0, 0.0, 31.83]], "sites_fractional": [["Si", 0.9826, 0.9712, 0.4423], ["Ge", 0.25, 0.2622, 0.4324], ["Si", 0.9865, 0.4975, 0.4329], ["Ge", 0.267, 0.7859, 0.4347], ["Si", 0.4949, 0.9762, 0.4448], ["Ge", 0.7688, 0.2916, 0.4375], ["Si", 0.4751, 0.4594, 0.4375], ["Ge", 0.7617, 0.7705, 0.4345], ["Si", 0.1154, 0.3802, 0.3897], ["Ge", 0.3865, 0.119, 0.3977], ["Si", 0.1184, 0.8838, 0.3919], ["Ge", 0.3796, 0.6219, 0.3975], ["Si", 0.6181, 0.3754, 0.3907], ["Ge", 0.8856, 0.1303, 0.3999], ["Si", 0.6205, 0.8835, 0.3934], ["Ge", 0.8789, 0.6328, 0.3907], ["Si", 0.0013, 0.2466, 0.3495], ["Ge", 0.2501, 0.0074, 0.3502], ["Si", 0.006, 0.7528, 0.3482], ["Ge", 0.2487, 0.5054, 0.3499], ["Si", 0.5018, 0.2442, 0.3495], ["Ge", 0.7517, 0.0085, 0.3519], ["Si", 0.5032, 0.7486, 0.3512], ["Ge", 0.7452, 0.5048, 0.349], ["Si", 0.1223, 0.125, 0.3053], ["Ge", 0.3778, 0.375, 0.3053], ["Si", 0.1223, 0.625, 0.3053], ["Ge", 0.3778, 0.875, 0.3053], ["Si", 0.6223, 0.125, 0.3053], ["Ge", 0.8778, 0.375, 0.3053], ["Si", 0.6223, 0.625, 0.3053], ["Ge", 0.8778, 0.875, 0.3053], ["Si", 0.0027, 0.0, 0.2617], ["Ge", 0.2472, 0.25, 0.2617], ["Si", 0.0027, 0.5, 0.2617], ["Ge", 0.2472, 0.75, 0.2617], ["Si", 0.5027, 0.0, 0.2617], ["Ge", 0.7472, 0.25, 0.2617], ["Si", 0.5027, 0.5, 0.2617], ["Ge", 0.7472, 0.75, 0.2617], ["Si", 0.1223, 0.375, 0.2181], ["Ge", 0.3778, 0.125, 0.2181], ["Si", 0.1223, 0.875, 0.2181], ["Ge", 0.3778, 0.625, 0.2181], ["Si", 0.6223, 0.375, 0.2181], ["Ge", 0.8778, 0.125, 0.2181], ["Si", 0.6223, 0.875, 0.2181], ["Ge", 0.8778, 0.625, 0.2181], ["Si", 0.0027, 0.25, 0.1745], ["Ge", 0.2472, 0.0, 0.1745], ["Si", 0.0027, 0.75, 0.1745], ["Ge", 0.2472, 0.5, 0.1745], ["Si", 0.5027, 0.25, 0.1745], ["Ge", 0.7472, 0.0, 0.1745], ["Si", 0.5027, 0.75, 0.1745], ["Ge", 0.7472, 0.5, 0.1745], ["Si", 0.1223, 0.125, 0.1308], ["Ge", 0.3778, 0.375, 0.1308], ["Si", 0.1223, 0.625, 0.1308], ["Ge", 0.3778, 0.875, 0.1308], ["Si", 0.6223, 0.125, 0.1308], ["Ge", 0.8778, 0.375, 0.1308], ["Si", 0.6223, 0.625, 0.1308], ["Ge", 0.8778, 0.875, 0.1308], ["Si", 0.0028, 0.0016, 0.0866], ["Ge", 0.2505, 0.2452, 0.0854], ["Si", 1.0, 0.5024, 0.0874], ["Ge", 0.2449, 0.7538, 0.0909], ["Si", 0.5054, 0.9991, 0.0851], ["Ge", 0.7555, 0.2463, 0.0889], ["Si", 0.5085, 0.4981, 0.0883], ["Ge", 0.7488, 0.7496, 0.0845], ["Si", 0.1178, 0.3734, 0.0457], ["Ge", 0.388, 0.129, 0.0395], ["Si", 0.128, 0.8744, 0.045], ["Ge", 0.3873, 0.6392, 0.0517], ["Si", 0.6416, 0.3807, 0.0466], ["Ge", 0.9026, 0.1498, 0.0434], ["Si", 0.6252, 0.8739, 0.039], ["Ge", 0.8865, 0.6309, 0.0408], ["Si", 0.0109, 0.3022, 0.9858], ["Ge", 0.277, 0.97, 0.0], ["Si", 0.0261, 0.7431, 0.9987], ["Ge", 0.2365, 0.5305, 0.0142], ["Si", 0.5319, 0.2565, 0.0034], ["Ge", 0.7474, 0.036, 0.006], ["Si", 0.4825, 0.7564, 0.9994], ["Ge", 0.7739, 0.491, 0.9959], ["Al", 0.519, 0.1265, 0.8599], ["Al", 0.3242, 0.9784, 0.7629], ["Mg", 0.1569, 0.9623, 0.6869], ["Mg", 0.9681, 0.4353, 0.5166], ["Al", 0.0975, 0.2758, 0.9121], ["O", 0.3528, 0.1447, 0.6305], ["O", 0.1643, 0.0011, 0.8693], ["O", 0.8147, 0.6864, 0.703], ["O", 0.0961, 0.4714, 0.8198], ["Al", 0.1367, 0.4021, 0.59], ["O", 0.2561, 0.4888, 0.6097], ["O", 0.6874, 0.67, 0.7793], ["O", 0.5225, 0.1626, 0.5628], ["Mg", 0.088, 0.1639, 0.5261], ["Al", 0.701, 0.1485, 0.93], ["O", 0.9616, 0.7291, 0.7749], ["O", 0.6325, 0.6319, 0.5543], ["O", 0.3328, 0.8126, 0.89], ["Al", 0.2895, 0.9547, 0.9015], ["Al", 0.6988, 0.6328, 0.6701], ["O", 0.9371, 0.9332, 0.8853], ["O", 0.8447, 0.9754, 0.6509], ["Al", 0.841, 0.6518, 0.7551], ["O", 0.9378, 0.7131, 0.6195], ["O", 0.3898, 0.8599, 0.9838], ["Al", 0.9676, 0.0468, 0.6226], ["O", 0.0362, 0.9569, 0.797], ["Mg", 0.8608, 0.9636, 0.5227], ["O", 0.6072, 0.5334, 0.7016], ["Al", 0.4526, 0.5047, 0.953], ["O", 0.218, 0.8315, 0.7461], ["Mg", 0.6276, 0.3516, 0.6907], ["Al", 0.1299, 0.5381, 0.9332], ["O", 0.5831, 0.9095, 0.5774], ["Mg", 0.6224, 0.6411, 0.904], ["O", 0.0749, 0.1908, 0.8177], ["O", 0.8395, 0.8006, 0.5422], ["O", 0.0507, 0.5605, 0.472], ["Mg", 0.6251, 0.4692, 0.5953], ["O", 0.2977, 0.5113, 0.9629], ["Al", 0.616, 0.3806, 0.8862], ["Mg", 0.5572, 0.3242, 0.5249], ["Mg", 0.8933, 0.8119, 0.6708], ["Al", 0.1421, 0.6111, 0.8488], ["O", 0.6097, 0.4262, 0.7801], ["O", 0.1233, 0.6328, 0.9838], ["Al", 0.3682, 0.536, 0.5725], ["O", 0.4149, 0.3995, 0.5491], ["Al", 0.7826, 0.2365, 0.5343], ["O", 0.8763, 0.562, 0.548], ["O", 0.3553, 0.392, 0.8085], ["Mg", 0.8449, 0.119, 0.6949], ["O", 0.8636, 0.8896, 0.4565], ["Mg", 0.988, 0.9984, 0.9405], ["Mg", 0.3525, 0.399, 0.8703], ["Al", 0.5766, 0.5675, 0.7547], ["O", 0.1009, 0.7772, 0.5525], ["Mg", 0.5244, 0.8357, 0.7626], ["O", 0.4617, 0.9765, 0.7312], ["Al", 0.0067, 0.3367, 0.8302], ["O", 0.1379, 0.4606, 0.5382], ["Mg", 0.3978, 0.4509, 0.6467], ["Al", 0.5923, 0.0322, 0.5428], ["O", 0.4763, 0.5782, 0.6117], ["O", 0.9756, 0.3258, 0.883], ["O", 0.0676, 0.748, 0.8575], ["O", 0.8057, 0.042, 0.9523], ["Al", 0.2261, 0.1083, 0.5986], ["O", 0.3592, 0.3757, 0.4536], ["O", 0.0338, 0.182, 0.9539], ["O", 0.3849, 0.8698, 0.8003], ["O", 0.2095, 0.0279, 0.5495], ["O", 0.4818, 0.3575, 0.9719], ["O", 0.8461, 0.5004, 0.7662], ["O", 0.5177, 0.654, 0.9642], ["Mg", 0.9126, 0.3505, 0.7409], ["Al", 0.1497, 0.9034, 0.5231], ["O", 0.5874, 0.0873, 0.6543], ["Mg", 0.7708, 0.9522, 0.8675], ["Mg", 0.2754, 0.3623, 0.5153], ["O", 0.7604, 0.5316, 0.6321], ["O", 0.2204, 0.5508, 0.7433], ["Al", 0.3831, 0.7627, 0.8423], ["O", 0.1625, 0.2465, 0.58], ["Al", 0.238, 0.1307, 0.8484], ["O", 0.6974, 0.2582, 0.485], ["O", 0.2253, 0.2601, 0.8815], ["O", 0.6228, 0.1509, 0.9814], ["O", 0.8825, 0.407, 0.4542], ["Mg", 0.9272, 0.7406, 0.9003], ["O", 0.7282, 0.4644, 0.8576], ["Al", 0.5615, 0.0874, 0.7094], ["O", 0.1658, 0.3269, 0.755], ["O", 0.3774, 0.0695, 0.8754], ["Mg", 0.339, 0.2052, 0.6894], ["O", 0.8025, 0.3064, 0.6929], ["O", 0.5005, 0.2317, 0.7216], ["O", 0.9412, 0.1902, 0.6423], ["O", 0.5063, 0.2839, 0.8657], ["O", 0.5354, 0.3361, 0.6369], ["Al", 0.505, 0.1863, 0.6172], ["O", 0.9876, 0.4336, 0.6129], ["O", 0.2761, 0.1075, 0.7951], ["O", 0.9756, 0.8199, 0.9597], ["O", 0.5484, 0.4854, 0.4794], ["Al", 0.15, 0.1696, 0.7615], ["O", 0.6501, 0.8936, 0.8039], ["O", 0.6388, 0.0624, 0.8894], ["O", 0.036, 0.9972, 0.4905], ["O", 0.7467, 0.0811, 0.5408], ["O", 0.7176, 0.2967, 0.9165], ["Mg", 0.5587, 0.7384, 0.5963], ["O", 0.9646, 0.9699, 0.5747], ["Mg", 0.168, 0.6386, 0.5172], ["O", 0.6496, 0.7693, 0.6483], ["O", 0.8148, 0.0602, 0.8177], ["O", 0.2705, 0.6594, 0.8166], ["Al", 0.0501, 0.843, 0.7563], ["O", 0.8837, 0.375, 0.978], ["O", 0.5502, 0.0136, 0.4888], ["Al", 0.9501, 0.1011, 0.7957], ["Al", 0.9639, 0.8072, 0.576], ["Al", 0.2931, 0.6893, 0.7616], ["Al", 0.9265, 0.3409, 0.6556], ["Mg", 0.8567, 0.4402, 0.9096], ["Al", 0.1692, 0.4258, 0.7092], ["Al", 0.7568, 0.4277, 0.8043], ["O", 0.7528, 0.7606, 0.8739], ["Mg", 0.5204, 0.6373, 0.5069], ["O", 0.5061, 0.492, 0.9018], ["O", 0.8714, 0.3087, 0.8023], ["Al", 0.768, 0.6675, 0.5293], ["O", 0.9864, 0.5751, 0.912], ["O", 0.0206, 0.4071, 0.6949], ["O", 0.6997, 0.6989, 0.4791], ["O", 0.2143, 0.9914, 0.9496], ["O", 0.2344, 0.0814, 0.7222], ["O", 0.5294, 0.7027, 0.8497], ["Al", 0.8933, 0.5639, 0.6035], ["O", 0.733, 0.5403, 0.945], ["O", 0.1944, 0.2344, 0.4832], ["O", 0.5609, 0.1311, 0.8062], ["O", 0.397, 0.8697, 0.4516], ["O", 0.9367, 0.2584, 0.5272], ["Mg", 0.4909, 0.2907, 0.7852], ["O", 0.3521, 0.6363, 0.5306], ["O", 0.1034, 0.3861, 0.9526], ["O", 0.7042, 0.0668, 0.7341], ["O", 0.1953, 0.7952, 0.4838], ["Mg", 0.6733, 0.9417, 0.6304], ["Al", 0.2252, 0.4448, 0.7872], ["Al", 0.6826, 0.044, 0.7884], ["O", 0.9851, 0.1522, 0.7441], ["Al", 0.6649, 0.7507, 0.8276], ["O", 0.7007, 0.3458, 0.5612], ["O", 0.0135, 0.8885, 0.7062], ["O", 0.1264, 0.0296, 0.6336], ["Al", 0.0539, 0.9026, 0.8498], ["O", 0.4515, 0.6706, 0.7532], ["O", 0.2912, 0.3698, 0.6841], ["O", 0.2213, 0.5324, 0.8881]]}, "structure_after_r2scan": {"lattice_angstrom": [[11.106, 0.0, 0.0], [0.0, 11.106, 0.0], [0.0, 0.0, 31.83]], "sites_fractional": [["Si", 0.9759, 0.9654, 0.4397], ["Ge", 0.2472, 0.2606, 0.4315], ["Si", 0.9831, 0.4922, 0.4312], ["Ge", 0.2619, 0.7813, 0.433], ["Si", 0.4894, 0.9735, 0.4417], ["Ge", 0.7647, 0.2868, 0.4355], ["Si", 0.473, 0.4535, 0.4359], ["Ge", 0.7553, 0.7646, 0.432], ["Si", 0.1144, 0.3767, 0.389], ["Ge", 0.382, 0.119, 0.397], ["Si", 0.1151, 0.8783, 0.3907], ["Ge", 0.3773, 0.6196, 0.3978], ["Si", 0.6167, 0.3727, 0.3892], ["Ge", 0.883, 0.1285, 0.3991], ["Si", 0.618, 0.8804, 0.392], ["Ge", 0.8767, 0.63, 0.3899], ["Si", 0.9996, 0.2449, 0.3487], ["Ge", 0.2477, 0.0044, 0.3496], ["Si", 0.0027, 0.7497, 0.3471], ["Ge", 0.2478, 0.5028, 0.3495], ["Si", 0.4995, 0.2424, 0.3486], ["Ge", 0.7506, 0.0056, 0.351], ["Si", 0.5001, 0.7465, 0.3504], ["Ge", 0.7439, 0.5024, 0.3481], ["Si", 0.1223, 0.125, 0.3053], ["Ge", 0.3778, 0.375, 0.3053], ["Si", 0.1223, 0.625, 0.3053], ["Ge", 0.3778, 0.875, 0.3053], ["Si", 0.6223, 0.125, 0.3053], ["Ge", 0.8778, 0.375, 0.3053], ["Si", 0.6223, 0.625, 0.3053], ["Ge", 0.8778, 0.875, 0.3053], ["Si", 0.0027, 0.0, 0.2617], ["Ge", 0.2472, 0.25, 0.2617], ["Si", 0.0027, 0.5, 0.2617], ["Ge", 0.2472, 0.75, 0.2617], ["Si", 0.5027, 0.0, 0.2617], ["Ge", 0.7472, 0.25, 0.2617], ["Si", 0.5027, 0.5, 0.2617], ["Ge", 0.7472, 0.75, 0.2617], ["Si", 0.1223, 0.375, 0.2181], ["Ge", 0.3778, 0.125, 0.2181], ["Si", 0.1223, 0.875, 0.2181], ["Ge", 0.3778, 0.625, 0.2181], ["Si", 0.6223, 0.375, 0.2181], ["Ge", 0.8778, 0.125, 0.2181], ["Si", 0.6223, 0.875, 0.2181], ["Ge", 0.8778, 0.625, 0.2181], ["Si", 0.0027, 0.25, 0.1745], ["Ge", 0.2472, 0.0, 0.1745], ["Si", 0.0027, 0.75, 0.1745], ["Ge", 0.2472, 0.5, 0.1745], ["Si", 0.5027, 0.25, 0.1745], ["Ge", 0.7472, 0.0, 0.1745], ["Si", 0.5027, 0.75, 0.1745], ["Ge", 0.7472, 0.5, 0.1745], ["Si", 0.1223, 0.125, 0.1308], ["Ge", 0.3778, 0.375, 0.1308], ["Si", 0.1223, 0.625, 0.1308], ["Ge", 0.3778, 0.875, 0.1308], ["Si", 0.6223, 0.125, 0.1308], ["Ge", 0.8778, 0.375, 0.1308], ["Si", 0.6223, 0.625, 0.1308], ["Ge", 0.8778, 0.875, 0.1308], ["Si", 0.0025, 0.0011, 0.0856], ["Ge", 0.2494, 0.2445, 0.0857], ["Si", 0.9994, 0.5004, 0.0872], ["Ge", 0.2443, 0.7537, 0.0907], ["Si", 0.5033, 0.9979, 0.0849], ["Ge", 0.7549, 0.2472, 0.0885], ["Si", 0.5085, 0.4965, 0.0882], ["Ge", 0.7483, 0.7487, 0.0849], ["Si", 0.1148, 0.3682, 0.0449], ["Ge", 0.3814, 0.1236, 0.039], ["Si", 0.1247, 0.8693, 0.0433], ["Ge", 0.3841, 0.6343, 0.0515], ["Si", 0.6372, 0.3766, 0.0452], ["Ge", 0.8964, 0.1448, 0.0414], ["Si", 0.6205, 0.8678, 0.0388], ["Ge", 0.8818, 0.6264, 0.0404], ["Si", 0.0045, 0.2888, 0.9861], ["Ge", 0.2746, 0.9622, 0.9984], ["Si", 0.0224, 0.7346, 0.9976], ["Ge", 0.2322, 0.5257, 0.0145], ["Si", 0.525, 0.2497, 0.0034], ["Ge", 0.7389, 0.0305, 0.0057], ["Si", 0.4783, 0.7485, 0.999], ["Ge", 0.7729, 0.4838, 0.9945], ["Al", 0.5067, 0.1122, 0.8587], ["Al", 0.3067, 0.9545, 0.7621], ["Mg", 0.1335, 0.9621, 0.6838], ["Mg", 0.9607, 0.426, 0.5145], ["Al", 0.0886, 0.2589, 0.9115], ["O", 0.3381, 0.1341, 0.6285], ["O", 0.1507, 0.9835, 0.8684], ["O", 0.8005, 0.67, 0.7007], ["O", 0.0804, 0.4529, 0.8207], ["Al", 0.1234, 0.3975, 0.5895], ["O", 0.2468, 0.479, 0.6083], ["O", 0.6724, 0.6536, 0.7772], ["O", 0.5103, 0.1505, 0.5613], ["Mg", 0.0762, 0.1514, 0.5219], ["Al", 0.6903, 0.1362, 0.9288], ["O", 0.9452, 0.7142, 0.7722], ["O", 0.6229, 0.6217, 0.5515], ["O", 0.3187, 0.7936, 0.8895], ["Al", 0.2792, 0.938, 0.8993], ["Al", 0.6841, 0.6175, 0.6681], ["O", 0.9222, 0.9187, 0.883], ["O", 0.8305, 0.9633, 0.6486], ["Al", 0.8267, 0.6348, 0.7528], ["O", 0.9223, 0.7013, 0.6161], ["O", 0.3879, 0.8523, 0.9823], ["Al", 0.9476, 0.0381, 0.6188], ["O", 0.0194, 0.9419, 0.7945], ["Mg", 0.8478, 0.9519, 0.5197], ["O", 0.5915, 0.5184, 0.6993], ["Al", 0.4461, 0.4955, 0.9522], ["O", 0.2022, 0.8159, 0.7471], ["Mg", 0.6136, 0.3353, 0.69], ["Al", 0.136, 0.52, 0.9329], ["O", 0.575, 0.8977, 0.5745], ["Mg", 0.6166, 0.629, 0.9031], ["O", 0.0616, 0.1723, 0.8161], ["O", 0.8317, 0.7875, 0.5373], ["O", 0.0465, 0.5537, 0.4705], ["Mg", 0.6118, 0.4521, 0.5942], ["O", 0.291, 0.5058, 0.9625], ["Al", 0.6074, 0.3662, 0.8847], ["Mg", 0.5495, 0.317, 0.5217], ["Mg", 0.8787, 0.7972, 0.6686], ["Al", 0.1195, 0.5883, 0.853], ["O", 0.5974, 0.4073, 0.7773], ["O", 0.1149, 0.6208, 0.983], ["Al", 0.3595, 0.5257, 0.5715], ["O", 0.4085, 0.3903, 0.5478], ["Al", 0.7742, 0.2269, 0.5321], ["O", 0.8643, 0.5494, 0.5452], ["O", 0.3411, 0.3711, 0.8064], ["Mg", 0.8242, 0.1068, 0.6919], ["O", 0.8554, 0.8861, 0.4536], ["Mg", 0.9729, 0.9853, 0.938], ["Mg", 0.3411, 0.3774, 0.868], ["Al", 0.5617, 0.5501, 0.7529], ["O", 0.0907, 0.7681, 0.5503], ["Mg", 0.5088, 0.8154, 0.7623], ["O", 0.4455, 0.9565, 0.7308], ["Al", 0.9942, 0.3171, 0.8294], ["O", 0.1273, 0.4538, 0.5375], ["Mg", 0.3871, 0.4414, 0.6467], ["Al", 0.5825, 0.0228, 0.5409], ["O", 0.4681, 0.5656, 0.6104], ["O", 0.9647, 0.3054, 0.8825], ["O", 0.0567, 0.7352, 0.8544], ["O", 0.7951, 0.0311, 0.952], ["Al", 0.2123, 0.102, 0.5961], ["O", 0.3592, 0.3685, 0.4505], ["O", 0.0245, 0.1677, 0.9538], ["O", 0.3686, 0.8439, 0.7996], ["O", 0.1976, 0.0202, 0.5475], ["O", 0.4713, 0.3483, 0.9716], ["O", 0.8325, 0.483, 0.7636], ["O", 0.513, 0.6448, 0.9639], ["Mg", 0.9041, 0.3328, 0.7392], ["Al", 0.1407, 0.8938, 0.5214], ["O", 0.5704, 0.0707, 0.6527], ["Mg", 0.7562, 0.9363, 0.8639], ["Mg", 0.2601, 0.3341, 0.5233], ["O", 0.7476, 0.5165, 0.6301], ["O", 0.2033, 0.5375, 0.743], ["Al", 0.3672, 0.7376, 0.8423], ["O", 0.1604, 0.2437, 0.5748], ["Al", 0.2228, 0.1119, 0.8462], ["O", 0.692, 0.2512, 0.4824], ["O", 0.2129, 0.2402, 0.8796], ["O", 0.6152, 0.1435, 0.9811], ["O", 0.8781, 0.4019, 0.4518], ["Mg", 0.9204, 0.7262, 0.8977], ["O", 0.7198, 0.4456, 0.8551], ["Al", 0.5429, 0.0678, 0.708], ["O", 0.1498, 0.3144, 0.7549], ["O", 0.3655, 0.0514, 0.8722], ["Mg", 0.3236, 0.1935, 0.6878], ["O", 0.7887, 0.2926, 0.6917], ["O", 0.4847, 0.2137, 0.7195], ["O", 0.9158, 0.1823, 0.6362], ["O", 0.4947, 0.2689, 0.8669], ["O", 0.5226, 0.3219, 0.6356], ["Al", 0.4913, 0.173, 0.6157], ["O", 0.9744, 0.4239, 0.6112], ["O", 0.2595, 0.085, 0.793], ["O", 0.9705, 0.8056, 0.9574], ["O", 0.5454, 0.4757, 0.4784], ["Al", 0.1373, 0.1554, 0.7598], ["O", 0.6358, 0.8776, 0.8036], ["O", 0.6276, 0.0496, 0.8885], ["O", 0.0298, 0.9891, 0.4878], ["O", 0.7366, 0.0721, 0.5381], ["O", 0.7087, 0.2851, 0.9162], ["Mg", 0.5495, 0.7258, 0.5939], ["O", 0.9497, 0.9575, 0.5718], ["Mg", 0.1617, 0.6292, 0.5159], ["O", 0.6386, 0.7552, 0.6459], ["O", 0.7998, 0.0456, 0.8149], ["O", 0.255, 0.6332, 0.817], ["Al", 0.0356, 0.8266, 0.754], ["O", 0.8806, 0.3675, 0.9764], ["O", 0.5436, 0.0075, 0.4863], ["Al", 0.9354, 0.0859, 0.793], ["Al", 0.9517, 0.7951, 0.5729], ["Al", 0.2777, 0.6739, 0.7627], ["Al", 0.9098, 0.33, 0.6536], ["Mg", 0.8497, 0.422, 0.908], ["Al", 0.1558, 0.4125, 0.7093], ["Al", 0.7451, 0.409, 0.8016], ["O", 0.7427, 0.7424, 0.8719], ["Mg", 0.5084, 0.6264, 0.5055], ["O", 0.5064, 0.4806, 0.9024], ["O", 0.86, 0.2911, 0.8006], ["Al", 0.7573, 0.6552, 0.5261], ["O", 0.0005, 0.5608, 0.9041], ["O", 0.0094, 0.389, 0.6923], ["O", 0.6919, 0.6888, 0.4754], ["O", 0.2137, 0.9834, 0.948], ["O", 0.2196, 0.0706, 0.7195], ["O", 0.5174, 0.6847, 0.8488], ["Al", 0.8784, 0.5519, 0.6008], ["O", 0.7407, 0.5366, 0.9432], ["O", 0.1894, 0.226, 0.4815], ["O", 0.5476, 0.1174, 0.805], ["O", 0.3897, 0.869, 0.4477], ["O", 0.9281, 0.2487, 0.5239], ["Mg", 0.4751, 0.2732, 0.7817], ["O", 0.344, 0.6283, 0.5302], ["O", 0.0987, 0.3702, 0.9518], ["O", 0.6867, 0.0484, 0.7319], ["O", 0.192, 0.7882, 0.4824], ["Mg", 0.6594, 0.9277, 0.6288], ["Al", 0.211, 0.4351, 0.7878], ["Al", 0.6669, 0.0277, 0.7865], ["O", 0.9718, 0.1379, 0.7416], ["Al", 0.6519, 0.7325, 0.8261], ["O", 0.6905, 0.334, 0.559], ["O", 0.0019, 0.871, 0.7033], ["O", 0.1065, 0.0302, 0.6304], ["Al", 0.0397, 0.8883, 0.8472], ["O", 0.4356, 0.6502, 0.7523], ["O", 0.2787, 0.359, 0.6835], ["O", 0.2228, 0.5095, 0.8869]]}, "definitions": "The barrier for holes is the channel's valence edge less the insulator's, and that for electrons is the insulator's conduction edge less the channel's. By our own rule, the glass's valence edge passes over one filled level for every 20 anions, which in oxides usually puts it 0.2 to 0.7 eV under the highest, and with nitrogen can put it further. Its conduction edge passes over up to as many empty levels that are spread over fewer than ten atoms.", "run_times": ["r²SCAN and HSE06 on the channel's crystal in our DFT code (8 atoms): 40 s on 16 vCPUs (AMD EPYC).", "melt, quench and vibrations of the glass with PET-MAD, 6 runs (131 atoms): 1,795 to 3,274 s each on 4 vCPUs (AMD EPYC, Intel Xeon).", "r²SCAN relaxation of the glass in our DFT code, 6 runs (131 atoms): 74 to 202 s each on 16 vCPUs (AMD EPYC, Intel Xeon).", "levels of the glass in our DFT code, once with HSE06 and twice with dielectric-dependent PBE0, 6 runs (131 atoms): 227 to 406 s each on 16 vCPUs (AMD EPYC).", "melt and quench of the insulator on the channel with PET-MAD, 10 runs (249 atoms): 573 to 1,415 s each on 16 vCPUs (AMD EPYC, Intel Xeon).", "r²SCAN relaxation of the stack in our DFT code, 10 runs (249 atoms): 131 to 467 s each on 16 vCPUs (AMD EPYC, Intel Xeon)."]}